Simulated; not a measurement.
{"subject": "Diffusion of Si along the coincidence interface of Cu(111) with Ti-terminated TiN(111)", "series": ["Solutes and the host's own atoms diffusing along the coincidence interface of Cu(111) with Ti-terminated TiN(111), in which the moving element changes", "Diffusion of Si along interfaces of Cu (fcc), in which the liner or cap changes"], "method": "Plane-wave PAW r²SCAN, at a cutoff of 510 eV, with no spin–orbit coupling, zero-point energy, tunnelling or entropy. The periodic cell has 147 sites and one defect, 8.8 Å from its images. Its size is fixed, as are the atoms at its second interface, 14.7 Å away through the Cu and 9.6 Å on the other side. The perfect crystal's cell has 108 sites, and meshes that are about as dense. A learned potential proposed the defect's forms and the hops between them, some of several atoms at once, from 4.5 Å into the Cu, where heights are negative, to 1.0 Å beyond the interface. The guest wasn't tried on the sites of the TiN or inside that, where it may lie lower. An optimiser of ours then relaxed on r²SCAN's forces the forms that might be lowest, and the forms and saddles of the lowest routes, aiming at 0.03 eV/Å, on 6 k-points and with a Gaussian smearing of 0.25 eV. Those runs had no spin. Hops in which atoms pass from site to site in a ring round the cell were left out. Each relaxed hop was traced from end to end, in steps that move no atom by more than about 1 Å, so a short one may have no points but its ends and its top. No frequencies were calculated. Each energy is a single point on 35 k-points, with a search for lower electronic states, extrapolated from a smearing of 0.15 eV. There the program solves a few k-points and interpolates to the rest, and the search's trials take a coarser mesh. The other methods are such single points on r²SCAN's deciding structures, on 35 k-points, scaled to their own volume of Cu: PBEsol (480 eV, lengths × 0.9964) and RPBE (480 eV, lengths × 1.0269). Lengths, charges and moments are r²SCAN's. A route is a chain of hops that carries Si on without end, at least partly along the named direction, and its migration barrier is its highest point over that defect's lowest form. A guest and its vacancy or extra atom travel together, within about half the cell's width, so routes on which they part are left out. Each activation energy counts from the lowest state in its own cell, so where the interface binds the mover it can have a higher one than the crystal and still carry more. An activation energy adds the cost of forming that defect from the lowest state of Si in the same cell, with the host's atoms taken from or given to the perfect crystal.", "known_errors": "In random cases without a gap, a second search, twice as hard and on another potential, changed the easiest direction's value by 0.03 eV on average (2% of the mean value), and by over 0.1 eV in 4 of 32, and the other direction's by 0.02 eV on average (1% of the mean value), and by over 0.1 eV in 3 of 32. In tests, mostly of metals' grain boundaries, a new search in a cell of about twice the area changed the easiest direction's value by 0.15 eV on average (8% of the mean value), and by over 0.1 eV in 7 of 12, and the other direction's by 0.13 eV on average (6% of the mean value), and by over 0.1 eV in 3 of 11. One ordered boundary or interface at 0 K isn't a real one, which is more disordered and has many routes.", "lab_check": "This sort missed its lab check, of activation energies along wires' interfaces. Differences between liners or caps were off by 0.39 eV, or 128% of their measured size. Real liners and caps are often amorphous, and ours are crystals.", "clean_interface": {"method": "r²SCAN", "surface_cells_of_wire_and_partner": [4, 3], "angle_between_their_shortest_lattice_vectors_deg": 30.0, "wire_strain_percent": 0, "partner_principal_strains_percent": [-2.4, -2.4], "wire_thickness_A": 14.7, "partner_thickness_A": 9.6, "wire_atoms_in_a_full_layer": 12, "wire_atoms_added_at_the_interface": 0, "wires_outer_layers": [{"atoms": 12, "spacing_from_the_partners_first_layer_A": 2.27}], "pairs_across_the_interface": {"Cu-N": {"shortest_A": 3.52}, "Cu-Ti": {"shortest_A": 2.5, "within_3.5_A": {"pairs_per_nm2": 54.2, "mean_A": 2.87}}}, "work_of_separation_J_m2": 3.65, "work_of_parting_one_layer_within_the_wire_J_m2": 3.0, "found_by": "learned potentials' searches over translations and the number of the wire's atoms, with the lowest forms relaxed in r²SCAN. The orientation and termination were chosen, and the interface was kept sharp."}, "doubts": ["Some of these results are doubtful; see the notes after them."], "in_the_perfect_crystal": [{"defect": "Si on a site", "searched": {"PET-MAD": {"starts": 5, "forms": 1}, "r²SCAN": {"forms": 1}}, "forms": [{"form": "A", "Si": {"neighbours_A": {"Cu": [2.52, 2.52, 2.52, 2.52, 2.52, 2.52, 2.52, 2.52, 2.52, 2.52, 2.52, 2.52]}, "next_atom_beyond_those_A": 3.6, "Voronoi_volume_A3": 11.3, "from_the_nearest_Cu_site_A": 0.0, "Bader_charge_e": 0.1}, "over_the_lowest_form_eV": {"r²SCAN": 0.0}}], "lowest_form_over_the_lowest_state_of_Si_here_eV": {"r²SCAN": 0.0, "PBEsol": 0.0, "RPBE": 0.0}}, {"defect": "Si in place of Cu, with one Cu vacancy", "searched": {"PET-MAD": {"starts": 20, "forms": 6, "paths": 10}, "r²SCAN": {"forms": 3, "paths": 2}}, "forms": [{"form": "A", "Si": {"neighbours_A": {"Cu": [2.48, 2.48, 2.48, 2.48, 2.51, 2.52, 2.52, 2.52, 2.52, 2.52, 2.53]}, "next_atom_beyond_those_A": 3.58, "Voronoi_volume_A3": 11.9, "from_the_nearest_Cu_site_A": 0.01, "Bader_charge_e": 0.1}, "emptiest_Cu_site_before_it_was_emptied": {"neighbours_A": {"Cu": [2.53, 2.53, 2.53, 2.53, 2.53, 2.53, 2.53, 2.53, 2.53, 2.53, 2.53, 2.53]}, "next_atom_beyond_those_A": 3.58, "Voronoi_volume_A3": 11.4}, "nearest_atom_to_that_site_now_A": 2.47, "Si_to_that_A": 2.52, "over_the_lowest_form_eV": {"r²SCAN": 0.0}}, {"form": "B", "Si": {"neighbours_A": {"Cu": [2.5, 2.5, 2.5, 2.5, 2.51, 2.51, 2.52, 2.52, 2.53, 2.53, 2.53, 2.53]}, "next_atom_beyond_those_A": 3.6, "Voronoi_volume_A3": 11.3, "from_the_nearest_Cu_site_A": 0.03, "Bader_charge_e": 0.09}, "emptiest_Cu_site_before_it_was_emptied": {"neighbours_A": {"Cu": [2.53, 2.53, 2.53, 2.53, 2.53, 2.53, 2.53, 2.53, 2.53, 2.53, 2.53, 2.53]}, "next_atom_beyond_those_A": 3.58, "Voronoi_volume_A3": 11.4}, "nearest_atom_to_that_site_now_A": 2.49, "Si_to_that_A": 3.54, "over_the_lowest_form_eV": {"r²SCAN": 0.04}}], "lowest_form_over_the_lowest_state_of_Si_here_eV": {"r²SCAN": 1.04, "PBEsol": 1.14, "RPBE": 0.91}, "main_hops": [{"hop": 1, "between_forms": ["A", "A"], "atoms_that_move_A": [["Cu", 2.42]], "Cu_at_the_top": {"neighbours_A": {"Si": [2.29], "Cu": [2.33, 2.35, 2.36, 2.67, 2.67, 2.76, 2.76]}, "next_atom_beyond_those_A": 3.26, "Voronoi_volume_A3": 14.3, "Bader_charge_e": 0.02}, "top_over_its_two_ends_eV": {"r²SCAN": [0.68, 0.68]}, "top_over_the_lowest_form_eV": {"r²SCAN": 0.68}}, {"hop": 2, "between_forms": ["A", "A"], "atoms_that_move_A": [["Si", 2.52]], "Si_at_the_top": {"neighbours_A": {"Cu": [2.28, 2.29, 2.29, 2.29, 2.72, 2.72, 2.72, 2.72]}, "next_atom_beyond_those_A": 3.33, "Voronoi_volume_A3": 14.1, "Bader_charge_e": 0.31}, "top_over_its_two_ends_eV": {"r²SCAN": [0.77, 0.77]}, "top_over_the_lowest_form_eV": {"r²SCAN": 0.77}}], "lowest_route_in_any_direction": {"hops_in_a_repeat": 4, "repeat_A": 2.53, "highest_hop": 2, "migration_barrier_eV": {"r²SCAN": 0.77, "PBEsol": 0.73, "RPBE": 0.65}}}, {"defect": "Si as an interstitial, or on a site beside an interstitial Cu atom", "not_calculated": "The learned potential put this defect's forms, and any routes that it found, over 1 eV above another's."}], "at_the_interface": [{"defect": "Si on a site", "searched": {"PET-MAD": {"starts": 20, "forms": 4}, "r²SCAN": {"forms": 2}}, "forms": [{"form": "A", "Si": {"height_A": -1.06, "neighbours_A": {"Cu": [2.36, 2.36, 2.36, 2.59, 2.59, 2.59, 2.67, 2.67, 2.68], "Ti": [2.74, 2.74, 2.74]}, "next_atom_beyond_those_A": 3.65, "Voronoi_volume_A3": 12.0, "from_the_nearest_Cu_site_A": 0.01, "Bader_charge_e": -0.39}, "over_the_lowest_form_eV": {"r²SCAN": 0.0}}], "lowest_form_over_the_lowest_state_of_Si_here_eV": {"r²SCAN": 0.0, "PBEsol": 0.0, "RPBE": 0.0}}, {"defect": "Si in place of Cu, with one Cu vacancy", "searched": {"PET-MAD": {"starts": 96, "forms": 78, "paths": 257}, "r²SCAN": {"forms": 9, "paths": 8, "further_tops_looked_at": 15}}, "forms": [{"form": "A", "Si": {"height_A": -1.02, "neighbours_A": {"Cu": [2.4, 2.41, 2.49, 2.52, 2.54, 2.59, 2.67, 2.82], "Ti": [2.64, 2.65, 2.97]}, "next_atom_beyond_those_A": 3.52, "Voronoi_volume_A3": 13.3, "from_the_nearest_Cu_site_A": 0.42, "Bader_charge_e": -0.46}, "emptiest_Cu_site_before_it_was_emptied": {"height_A": -1.16, "neighbours_A": {"Cu": [2.4, 2.49, 2.53, 2.53, 2.54, 2.54, 2.54, 2.59, 2.66], "Ti": [2.5]}, "next_atom_beyond_those_A": 3.12, "Voronoi_volume_A3": 12.5}, "nearest_atom_to_that_site_now_A": 1.99, "Si_to_that_A": 1.99, "over_the_lowest_form_eV": {"r²SCAN": 0.0}}, {"form": "B", "Si": {"height_A": -1.09, "neighbours_A": {"Cu": [2.35, 2.35, 2.37, 2.51, 2.52, 2.57, 2.74, 2.75], "Ti": [2.7, 2.7, 2.81]}, "next_atom_beyond_those_A": 3.56, "Voronoi_volume_A3": 12.5, "from_the_nearest_Cu_site_A": 0.2, "Bader_charge_e": -0.39}, "emptiest_Cu_site_before_it_was_emptied": {"height_A": -1.16, "neighbours_A": {"Cu": [2.4, 2.49, 2.53, 2.53, 2.54, 2.54, 2.54, 2.59, 2.66], "Ti": [2.5]}, "next_atom_beyond_those_A": 3.12, "Voronoi_volume_A3": 12.5}, "nearest_atom_to_that_site_now_A": 1.98, "Si_to_that_A": 2.86, "over_the_lowest_form_eV": {"r²SCAN": 0.06}}, {"form": "C", "Si": {"height_A": -1.08, "neighbours_A": {"Cu": [2.36, 2.42, 2.43, 2.47, 2.58, 2.6, 2.65, 2.67, 2.69], "Ti": [2.6, 2.78, 3.01]}, "next_atom_beyond_those_A": 3.44, "Voronoi_volume_A3": 12.3, "from_the_nearest_Cu_site_A": 0.41, "Bader_charge_e": -0.33}, "emptiest_Cu_site_before_it_was_emptied": {"height_A": -1.16, "neighbours_A": {"Cu": [2.4, 2.49, 2.53, 2.53, 2.54, 2.54, 2.54, 2.59, 2.66], "Ti": [2.5]}, "next_atom_beyond_those_A": 3.12, "Voronoi_volume_A3": 12.5}, "nearest_atom_to_that_site_now_A": 2.0, "Si_to_that_A": 3.76, "over_the_lowest_form_eV": {"r²SCAN": 0.38}}], "main_hops": [{"hop": 1, "between_forms": ["one that isn't listed", "one that isn't listed"], "atoms_that_move_A": [["Cu", 2.51]], "Cu_at_the_top": {"height_A": -1.04, "neighbours_A": {"Cu": [2.37, 2.37, 2.41, 2.7], "Ti": [2.56, 2.64]}, "next_atom_beyond_those_A": 2.98, "Voronoi_volume_A3": 15.1, "Bader_charge_e": -0.4}, "top_over_the_lowest_form_eV": {"r²SCAN": 0.74}}, {"hop": 2, "between_forms": ["C", "one that isn't listed"], "atoms_that_move_A": [["Cu", 2.56]], "Cu_at_the_top": {"height_A": -1.08, "neighbours_A": {"Cu": [2.37, 2.4, 2.43, 2.57, 2.64, 2.88], "Ti": [2.51, 2.79], "Si": [2.95]}, "next_atom_beyond_those_A": 3.1, "Voronoi_volume_A3": 14.1, "Bader_charge_e": -0.35}, "top_over_the_lowest_form_eV": {"r²SCAN": 0.75}}, {"hop": 3, "between_forms": ["C", "A"], "atoms_that_move_A": [["Cu", 1.82], ["Si", 1.69], ["Cu", 0.87], ["Cu", 0.87], ["Cu", 0.83], ["Cu", 0.82]], "Si_at_the_top": {"height_A": -1.07, "neighbours_A": {"Cu": [2.37, 2.37, 2.4, 2.44, 2.52, 2.57, 2.9], "Ti": [2.7, 2.74, 2.83]}, "next_atom_beyond_those_A": 3.13, "Voronoi_volume_A3": 13.0, "Bader_charge_e": -0.3}, "top_over_its_two_ends_eV": {"r²SCAN": [0.38, 0.76]}, "top_over_the_lowest_form_eV": {"r²SCAN": 0.76}}, {"hop": 4, "between_forms": ["one that isn't listed", "one that isn't listed"], "atoms_that_move_A": [["Cu", 2.62], ["Si", 2.33]], "Si_at_the_top": {"height_A": -1.09, "neighbours_A": {"Cu": [2.34, 2.36, 2.38, 2.39, 2.54, 2.8], "Ti": [2.52, 2.79]}, "next_atom_beyond_those_A": 2.95, "Voronoi_volume_A3": 13.1, "Bader_charge_e": -0.32}, "top_over_the_lowest_form_eV": {"r²SCAN": 0.77}}], "lowest_route_along_[-101]": {"hops_in_a_repeat": 8, "repeat_A": {"[-101]": 2.53, "[1-21]": 4.38}, "highest_hop": 4, "migration_barrier_eV": {"r²SCAN": 0.77, "PBEsol": 0.75, "RPBE": 0.6}}, "lowest_route_along_[1-21]": {"hops_in_a_repeat": 8, "repeat_A": {"[-101]": 2.53, "[1-21]": 4.38}, "highest_hop": 4, "migration_barrier_eV": {"r²SCAN": 0.77, "PBEsol": 0.75, "RPBE": 0.6}}}, {"defect": "Si as an interstitial, or on a site beside an interstitial Cu atom", "no_result": "No form of it was relaxed at the interface in an otherwise unchanged host."}], "result": {"in the perfect crystal": {"carried_in_r²SCAN_by": "Si in place of Cu, with one Cu vacancy", "activation_energy_eV": {"r²SCAN": 1.81, "PBEsol": 1.87, "RPBE": 1.56}}, "along [-101]": {"carried_in_r²SCAN_by": "Si in place of Cu, with one Cu vacancy", "activation_energy_eV": {"r²SCAN": 1.55, "PBEsol": 1.66, "RPBE": 1.37}}, "along [1-21]": {"carried_in_r²SCAN_by": "Si in place of Cu, with one Cu vacancy", "activation_energy_eV": {"r²SCAN": 1.55, "PBEsol": 1.66, "RPBE": 1.37}}, "segregation_energy_eV_negative_if_bound": {"r²SCAN": -0.59, "PBEsol": -0.55, "RPBE": -0.54}, "easiest_top_over_the_lowest_state_in_the_perfect_crystal_eV": {"r²SCAN": 0.96, "PBEsol": 1.11, "RPBE": 0.84}, "easiest_direction_less_the_perfect_crystal_eV": {"r²SCAN": -0.27, "PBEsol": -0.21, "RPBE": -0.19}, "agreement": "The methods agree on the sign. In r²SCAN, PBEsol and RPBE the activation energy is lower along the interface. They span 0.08 eV, or 30% of the largest.", "with_the_segregation_energy_counted": {"about": "That difference plus the segregation energy is the change in the activation energy of the flux of Si, while it's dilute and in equilibrium with the perfect crystal. A strongly bound one soon fills its sites, and then gains less.", "easiest_direction_less_the_perfect_crystal_eV": {"r²SCAN": -0.86, "PBEsol": -0.76, "RPBE": -0.73}, "agreement": "The methods agree on the sign. In r²SCAN, PBEsol and RPBE that flux has a lower activation energy along the interface. They span 0.13 eV, or 15% of the largest."}, "log10_rates": {"about": "The common logarithm of (kT/h) exp(−E/kT), per second, with that activation energy as E. The prefactor is assumed, and entropies and correlation are left out, so it may be off by a few powers of ten.", "at_100_C": {"easiest direction": {"r²SCAN": -8.0, "PBEsol": -9.5, "RPBE": -5.6, "spread": 3.9}, "perfect crystal": {"r²SCAN": -11.6, "PBEsol": -12.4, "RPBE": -8.2, "spread": 4.2}}, "at_400_C": {"easiest direction": {"r²SCAN": 1.5, "PBEsol": 0.7, "RPBE": 2.9, "spread": 2.2}, "perfect crystal": {"r²SCAN": -0.4, "PBEsol": -0.9, "RPBE": 1.5, "spread": 2.4}}}}, "structures": {"of": "Si in place of Cu, with one Cu vacancy, at the interface, relaxed in r²SCAN", "cell_A": [[7.5849, 4.3791, 0.0], [-7.5849, 4.3791, 0.0], [0.0, 0.0, 24.2582]], "interface_at_z_A": 12.13, "symbols": "N N N Ti Ti Ti N N N Ti Ti Ti N N N Ti Ti Ti Cu Cu Cu Cu Cu Cu Cu Cu Cu Cu Cu Cu Ti Ti Ti N N N Ti Ti Ti N N N Ti Ti Ti Ti Ti Ti N N N Ti Ti Ti N N N Ti Ti Ti Ti Ti Ti N N N Ti Ti Ti N N N Ti Ti Ti Cu Cu Cu Cu Cu Cu Cu Cu Cu Cu Cu Cu Cu Cu Cu Cu Cu Cu Cu Cu Cu Cu Cu Cu Cu Cu Cu Cu Cu Cu Cu Cu Cu Cu Cu Cu Cu Cu Cu Cu Cu Cu Cu Cu Cu Cu Cu Cu Cu Cu Cu Cu Cu Cu Cu Cu Cu Cu Cu Cu Cu Cu Cu Cu Cu Cu Cu Cu Cu Cu Si", "lowest_form_A": [[-1.7, 2.94, 19.38], [0.83, 1.48, 19.42], [3.36, 0.02, 19.42], [2.54, 1.51, 20.56], [-2.52, 4.37, 20.56], [-0.04, 2.94, 20.56], [-4.22, 7.32, 19.38], [-1.7, 5.86, 19.42], [0.83, 4.4, 19.42], [0.01, 5.89, 20.56], [-5.05, 8.75, 20.56], [-2.57, 7.32, 20.56], [0.83, 7.32, 19.38], [3.36, 5.86, 19.42], [5.89, 4.4, 19.42], [5.06, 5.89, 20.56], [0.01, 8.75, 20.56], [2.49, 7.32, 20.56], [0.97, 2.94, 22.84], [2.03, 0.63, 22.84], [4.56, 0.86, 22.84], [-1.7, 2.94, 22.77], [-1.56, 7.32, 22.84], [-0.5, 5.01, 22.84], [2.03, 5.24, 22.84], [-4.22, 7.32, 22.77], [3.5, 7.32, 22.84], [4.56, 5.01, 22.84], [7.08, 5.24, 22.84], [0.83, 7.32, 22.77], [2.51, 1.52, 13.26], [-2.52, 4.37, 13.25], [-0.04, 2.98, 13.29], [-0.85, 1.49, 14.4], [1.65, 0.05, 14.39], [1.67, 2.96, 14.42], [3.36, 0.04, 15.63], [-1.7, 2.96, 15.66], [0.82, 1.49, 15.62], [-0.01, 0.03, 16.9], [-0.01, 2.95, 16.91], [2.51, 1.49, 16.91], [1.67, 2.94, 18.18], [-0.85, 1.48, 18.18], [1.68, 0.03, 18.18], [-0.02, 5.92, 13.26], [-5.05, 8.76, 13.26], [-2.56, 7.34, 13.26], [-3.38, 5.86, 14.4], [-0.86, 4.43, 14.43], [-0.86, 7.36, 14.39], [0.83, 4.42, 15.64], [-4.23, 7.33, 15.65], [-1.7, 5.87, 15.63], [-2.54, 4.41, 16.91], [-2.54, 7.33, 16.91], [-0.01, 5.87, 16.91], [-0.86, 7.32, 18.18], [-3.38, 5.86, 18.18], [-0.85, 4.41, 18.18], [5.04, 5.91, 13.29], [-0.02, 8.81, 13.1], [2.48, 7.35, 13.26], [1.67, 5.87, 14.4], [4.2, 4.42, 14.42], [4.18, 7.34, 14.43], [5.89, 4.42, 15.62], [0.82, 7.34, 15.62], [3.35, 5.88, 15.64], [2.52, 4.41, 16.91], [2.51, 7.33, 16.91], [5.04, 5.87, 16.91], [4.2, 7.32, 18.18], [1.68, 5.86, 18.18], [4.21, 4.41, 18.18], [2.15, 2.13, 0.66], [3.39, -0.03, 0.67], [0.84, -0.04, 0.66], [-0.39, 2.18, 0.67], [3.42, 1.38, 2.73], [2.15, 3.56, 2.73], [-0.38, 3.57, 2.74], [0.89, 1.38, 2.73], [-0.35, 0.6, 4.82], [-1.61, 2.79, 4.8], [0.91, 2.79, 4.8], [2.18, 0.6, 4.81], [0.95, -0.18, 6.88], [-0.32, 2.01, 6.89], [2.2, 2.02, 6.86], [3.48, -0.18, 6.88], [-0.29, 3.4, 8.96], [0.98, 1.21, 8.95], [3.45, 1.27, 8.91], [2.22, 3.44, 8.94], [1.04, 2.55, 11.04], [2.25, 0.36, 11.02], [-0.38, 6.52, 0.66], [0.86, 4.35, 0.66], [-1.69, 4.34, 0.66], [-2.92, 6.56, 0.67], [0.89, 5.76, 2.73], [-0.38, 7.94, 2.74], [-2.9, 7.95, 2.74], [-1.64, 5.76, 2.73], [-2.88, 4.98, 4.8], [-4.14, 7.17, 4.8], [-1.62, 7.18, 4.81], [-0.35, 4.99, 4.8], [-1.58, 4.21, 6.87], [-2.86, 6.4, 6.86], [-0.32, 6.41, 6.86], [0.94, 4.21, 6.88], [-2.82, 7.79, 8.95], [-1.55, 5.64, 8.9], [0.92, 5.64, 8.92], [-0.28, 7.84, 8.97], [-1.41, 7.0, 11.02], [-0.33, 4.7, 11.04], [-2.88, 5.02, 10.91], [-4.11, 7.13, 11.06], [4.68, 6.51, 0.66], [5.92, 4.35, 0.67], [3.36, 4.34, 0.66], [2.14, 6.56, 0.67], [5.95, 5.76, 2.74], [4.68, 7.94, 2.73], [2.15, 7.95, 2.74], [3.42, 5.76, 2.73], [2.18, 4.98, 4.8], [0.92, 7.18, 4.8], [3.45, 7.17, 4.8], [4.71, 4.98, 4.81], [3.47, 4.2, 6.87], [2.21, 6.39, 6.86], [4.75, 6.4, 6.88], [6.0, 4.22, 6.91], [2.26, 7.77, 8.94], [3.52, 5.61, 8.92], [6.04, 5.63, 9.02], [4.8, 7.83, 8.96], [3.71, 7.01, 11.04], [4.87, 4.75, 11.06], [2.2, 4.98, 10.91], [1.0, 7.06, 11.06], [-1.47, 2.59, 11.11]], "top_of_the_easiest_route_A": [[-1.7, 2.94, 19.38], [0.83, 1.48, 19.42], [3.36, 0.02, 19.42], [2.54, 1.51, 20.56], [-2.52, 4.37, 20.56], [-0.04, 2.94, 20.56], [-4.22, 7.32, 19.38], [-1.7, 5.86, 19.42], [0.83, 4.4, 19.42], [0.01, 5.89, 20.56], [-5.05, 8.75, 20.56], [-2.57, 7.32, 20.56], [0.83, 7.32, 19.38], [3.36, 5.86, 19.42], [5.89, 4.4, 19.42], [5.06, 5.89, 20.56], [0.01, 8.75, 20.56], [2.49, 7.32, 20.56], [0.97, 2.94, 22.84], [2.03, 0.63, 22.84], [4.56, 0.86, 22.84], [-1.7, 2.94, 22.77], [-1.56, 7.32, 22.84], [-0.5, 5.01, 22.84], [2.03, 5.24, 22.84], [-4.22, 7.32, 22.77], [3.5, 7.32, 22.84], [4.56, 5.01, 22.84], [7.08, 5.24, 22.84], [0.83, 7.32, 22.77], [2.53, 1.43, 13.15], [-2.54, 4.37, 13.29], [-0.03, 2.93, 13.24], [-0.86, 1.47, 14.42], [1.67, 0.02, 14.42], [1.67, 2.91, 14.38], [3.35, 0.02, 15.64], [-1.7, 2.93, 15.65], [0.83, 1.48, 15.62], [-0.01, 0.02, 16.91], [-0.01, 2.94, 16.91], [2.52, 1.48, 16.9], [1.67, 2.94, 18.18], [-0.85, 1.47, 18.18], [1.68, 0.02, 18.18], [-0.0, 5.9, 13.21], [-5.09, 8.73, 13.19], [-2.55, 7.3, 13.27], [-3.39, 5.84, 14.4], [-0.84, 4.41, 14.41], [-0.87, 7.32, 14.44], [0.83, 4.4, 15.62], [-4.23, 7.31, 15.62], [-1.7, 5.85, 15.64], [-2.54, 4.4, 16.91], [-2.55, 7.31, 16.91], [-0.01, 5.85, 16.91], [-0.86, 7.32, 18.18], [-3.38, 5.85, 18.18], [-0.85, 4.4, 18.18], [5.06, 5.88, 13.26], [-0.02, 8.76, 13.3], [2.5, 7.3, 13.29], [1.67, 5.83, 14.41], [4.19, 4.4, 14.39], [4.19, 7.3, 14.43], [5.88, 4.4, 15.64], [0.82, 7.31, 15.64], [3.35, 5.84, 15.63], [2.51, 4.39, 16.9], [2.51, 7.31, 16.91], [5.04, 5.86, 16.91], [4.2, 7.32, 18.18], [1.68, 5.85, 18.18], [4.2, 4.4, 18.18], [2.15, 2.21, 0.67], [3.39, 0.04, 0.67], [0.83, 0.04, 0.67], [-0.39, 2.26, 0.66], [3.42, 1.52, 2.75], [2.15, 3.7, 2.75], [-0.38, 3.71, 2.74], [0.88, 1.52, 2.73], [-0.36, 0.81, 4.79], [-1.62, 3.0, 4.79], [0.92, 3.0, 4.82], [2.17, 0.82, 4.81], [0.93, 0.1, 6.84], [-0.33, 2.28, 6.86], [2.21, 2.3, 6.95], [3.46, 0.11, 6.88], [-0.29, 3.7, 8.95], [0.95, 1.51, 8.92], [3.46, 1.55, 9.1], [2.24, 3.81, 9.09], [1.33, 2.54, 11.05], [-0.51, 1.04, 11.03], [-1.64, 3.1, 11.05], [-0.38, 6.59, 0.66], [0.86, 4.42, 0.67], [-1.7, 4.41, 0.67], [-2.92, 6.64, 0.66], [0.89, 5.9, 2.73], [-0.39, 8.08, 2.74], [-2.91, 8.09, 2.75], [-1.64, 5.89, 2.73], [-2.88, 5.18, 4.81], [-4.15, 7.38, 4.84], [-1.62, 7.37, 4.81], [-0.35, 5.18, 4.8], [-1.57, 4.47, 6.86], [-2.86, 6.65, 6.9], [-0.32, 6.66, 6.87], [0.94, 4.48, 6.91], [-2.82, 8.1, 8.95], [-1.54, 5.96, 8.91], [0.91, 5.98, 9.02], [-0.3, 8.18, 8.91], [-1.29, 7.52, 11.05], [-2.48, 5.46, 11.06], [-3.94, 7.42, 11.1], [4.67, 6.59, 0.66], [5.92, 4.42, 0.67], [3.36, 4.41, 0.67], [2.13, 6.64, 0.66], [5.94, 5.9, 2.73], [4.67, 8.09, 2.74], [2.15, 8.1, 2.74], [3.41, 5.9, 2.73], [2.17, 5.19, 4.82], [0.91, 7.38, 4.79], [3.43, 7.38, 4.81], [4.69, 5.19, 4.8], [3.46, 4.48, 6.92], [2.18, 6.67, 6.87], [4.72, 6.68, 6.85], [5.98, 4.47, 6.85], [2.23, 8.14, 8.91], [3.47, 6.01, 8.92], [5.96, 5.95, 8.89], [4.77, 8.19, 8.92], [3.59, 7.9, 11.06], [4.61, 5.22, 10.92], [2.23, 5.82, 11.08], [1.15, 8.04, 11.09], [0.19, 4.63, 11.04]]}, "notes_on_the_results": {"doubts": ["For Si in place of Cu, with one Cu vacancy, at the interface: in this narrow cell it can travel through its periodic image, by a closed row of displaced atoms or by leaving a part of itself behind, which is no lone defect's route. Such forms, and the hops whose proposed paths do so, were set aside. "]}, "run_times": ["search for forms and paths on the learned potential PET-MAD, 26 runs (107 to 148 atoms): 2 to 3,763 s each on 8 vCPUs (AMD EPYC, Intel Xeon).", "search for forms and paths on the learned potential PET-MAD, 5 runs (146 to 148 atoms): 49 to 2,896 s each on 16 vCPUs (AMD EPYC, Intel Xeon).", "force constants on the learned potential PET-MAD, from which DFT's optimiser starts, 40 runs (146 to 148 atoms): 43 to 123 s each on 8 vCPUs (AMD EPYC, Intel Xeon).", "r²SCAN relaxations of forms, paths and saddles in the DFT code, 26 runs (107 to 148 atoms): 270 to 1,843 s each on 8 vCPUs (AMD EPYC, AMD EPYC 9755, Intel Xeon, Intel Xeon 6975P-C).", "r²SCAN single point, with a search for lower electronic states, in the DFT code (147 atoms): 1,483 s on 16 vCPUs (Intel Xeon 6975P-C).", "PBEsol stresses of the perfect crystal, for its lattice, in the DFT code (1 atoms): 4 s on 16 vCPUs (AMD EPYC).", "PBEsol single point, with a search for lower electronic states, in the DFT code (147 atoms): 857 s on 16 vCPUs (AMD EPYC 9755).", "RPBE stresses of the perfect crystal, for its lattice, in the DFT code (1 atoms): 5 s on 16 vCPUs (AMD EPYC).", "RPBE single point, with a search for lower electronic states, in the DFT code (147 atoms): 827 s on 16 vCPUs (Intel Xeon 6975P-C).", "r²SCAN relaxations of forms, paths and saddles in the DFT code, 37 runs (146 to 148 atoms): 10 to 105 s each on one H100.", "r²SCAN single point, with a search for lower electronic states, in the DFT code, 13 runs (107 to 146 atoms): 37 to 78 s each on one H100.", "PBEsol single point, with a search for lower electronic states, in the DFT code, 9 runs (107 to 146 atoms): 22 to 51 s each on one H100.", "RPBE single point, with a search for lower electronic states, in the DFT code, 9 runs (107 to 146 atoms): 24 to 64 s each on one H100.", "r²SCAN single point, with a search for lower electronic states, in the DFT code (147 atoms): 46 s on one H200.", "PBEsol single point, with a search for lower electronic states, in the DFT code (147 atoms): 26 s on one H200.", "RPBE single point, with a search for lower electronic states, in the DFT code (147 atoms): 28 s on one H200."]}